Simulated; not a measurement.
{"formula": "CuZn2AlS4", "space_group": "I-42m", "property": "point defect", "of": {"defect": "Cu on Zn's site"}, "method": {"name": "HSE06 supercell at one k-point, with the atoms held where r²SCAN left them after a search in PBEsol, and corrected for its size", "program": "VASP 6.6.1, with our DFT code for the band gap and the permittivities, and pydefect 0.10.1 for the correction", "known_error": "This sort of defect wasn't checked systematically, but donors' levels deeper than 0.1 eV were 0.3 eV from measured ones on average, and anion vacancies' 0.5 eV."}, "notes": ["Where Cu has a partly filled d or f shell, its levels are less sure, since its structures and spins are r²SCAN's, and a hybrid too can misplace such a shell.", "Only the nearest neighbours are listed, so longer bonds may be left out.", "The remaining notes are on the crystal's structure and ground state.", "r²SCAN puts Cu's and Ag's filled d levels too high, so such a compound's gap is typically 0.6 to 1.1 eV too narrow, and can close."], "caution": "Some of these results are doubtful; see the notes after them.", "structure": {"cell": {"a": 5.343, "c": 10.63}, "sites": [["Cu", "2a", 0, 0, 0], ["Zn", "4d", 0, 0.5, 0.25], ["Al", "2b", 0, 0, 0.5], ["S", "8i", 0.2463, 0.2463, 0.3786]], "relaxed_in": "r²SCAN", "starting_structure": "a calculated one, made by putting other elements into a structure from the Materials Project or the Crystallography Open Database and relaxing it with the learned potential PET-OMat"}, "values": {"host_band_gap_eV": 3.08, "stable_charges": [0, -1], "transition_levels": [{"charges": "0/-1", "above_valence_band_eV": 0.68, "below_conduction_band_eV": 2.4}]}, "ground_state": {"method": "r²SCAN", "program": "our DFT code", "energy_above_hull_meV_per_atom": 1, "magnetic_order": "none"}, "notes_on_the_results": {"notes": ["Charges from +1 to −3 were calculated, in a supercell of 48 atoms whose images lie 10.0 Å apart. There, at one mean-value k-point, away from Γ, VASP relaxed 13 defect structures with PBEsol, and then, with r²SCAN, the best at each charge that the defect held. A relaxation stops, often at its first step in the second functional, once it is predicted to gain under 4 meV more in the first or 8 meV in the second, and that gain is counted. One that runs out of steps may have up to 50 meV left. The size correction (after Kumagai and Oba) uses a static permittivity of 8.3.", "VASP then ran HSE06 on four of the defect's structures and on the perfect cell, with the atoms held. Those are the states that were stable in r²SCAN or might become so, and the hybrid hasn't tested any other charge. The valence-band top is the perfect cell's highest level, moved by r²SCAN's step from its k-point to the true top, and the gap of 3.1 eV is HSE06's by our DFT code.", "As the Fermi level rises through the gap, the defect's charge goes from 0 to −1. (0/−1) lies 0.68 eV above the valence-band top and 2.40 eV below the conduction-band bottom. No positive state was found to be stable in the gap (though the crossing (+1/0) lies only 0.04 eV inside the valence band).", "Counting from the valence-band top, the study from r²SCAN's energies, in the same gap, has (0/−1) at 1.09 eV.", "At a charge of −1, it has 4 S at 2.29 Å, where Zn had 4 S at 2.33 Å. At a charge of 0, with one unpaired electron and 39% of the atoms' spin on one Cu, it has 4 S at 2.30 to 2.33 Å, where Zn had 4 S at 2.33 Å.", "HSE06 often makes so wide a gap too narrow, by a few tenths of an eV or, in the widest, by over 2 eV, so levels may lie further from one edge or both than is given, and one just inside the true gap may be missed."]}, "run_times": {"this_property": ["Our DFT code, r²SCAN single point (8 atoms, 75 k-points): 4 s on 4 vCPUs (AMD EPYC).", "Our DFT code, HSE06 single point (8 atoms, 75 k-points): 24 s on 16 vCPUs (AMD EPYC).", "Our DFT code, r²SCAN single point with band energies (8 atoms, 147 k-points, bands at 4 k-points): 7 s on 4 vCPUs (AMD EPYC).", "Our DFT code, r²SCAN DFPT Γ-point phonons, permittivity and Born charges with their ground state (8 atoms, 5×5×5 k-mesh, further k-points of its own for the field's response): 45 s on 4 vCPUs (AMD EPYC 9R45).", "pydefect, finite-size charge corrections, 22 runs: 2 to 3 s each on 4 vCPUs (AMD EPYC), summing to 57 s.", "Its runs, timed or not, include those on the perfect crystal, and the semilocal search for the defect's structures."]}}